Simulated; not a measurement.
{"subject": "Segregation of Si in place of W to the (103)[010] symmetric tilt boundary of WSi2 (C11b)", "series": ["Guests in place of W at the (103)[010] symmetric tilt boundary of WSi2 (C11b), in which the guest changes", "Si in place of W at the grain boundaries of WSi2 (C11b), in which the boundary changes"], "method": "Plane-wave PAW r²SCAN, at a cutoff of 330 eV, with no spin–orbit coupling, zero-point energy or entropy. The periodic cell has 210 sites and one guest for every 1.00 nm² of the boundary, 10.1 Å from its images. Its size is fixed, and its second boundary, whose atoms are held, is 14.2 Å away. The learned potential PET-MAD proposed forms at the boundary from 24 starts. r²SCAN relaxed 2 of those forms, mostly the likeliest to be lowest. The perfect crystal, in a cell of 81 sites, was searched likewise. A guest beside a vacancy wasn't tried, and a large one may lie lower there. Relaxations ran to 0.015 eV/Å, looser than the program's default, on 4 k-points with a Gaussian smearing of 0.25 eV. Each energy is a single point on 19 k-points, at a smearing of 0.15 eV, with a search for lower electronic states, extrapolated to no smearing. In those the program solves a few k-points and interpolates to the rest, which isn't its default, and the search's trials take a coarser mesh. The other cells' meshes are about as dense. The other methods are such single points on r²SCAN's lowest structures, scaled to their own volume of WSi2: PBEsol (330 eV, lengths × 0.9988) and RPBE (330 eV, lengths × 1.011). Neighbours are an element's atoms up to 1.25 times as far as its nearest. A segregation energy is a form's energy less that of the guest's lowest form in the perfect crystal, so a negative one means that the boundary binds it. The perfect crystal's lowest form was also relaxed in r²SCAN in a cell of 432 sites. That changes its lowest energy by -0.20 eV in r²SCAN, -0.11 eV in PBEsol and -0.11 eV in RPBE, and the segregation energies count from there. Whether the guest would dissolve or precipitate isn't tested.", "known_errors": "In our tests on 6 cases in conducting compounds, twice the area moved the lowest segregation energy by 0.03 eV on average (3% of the mean size, and at most 0.05 eV), and the change in the work of separation by 0.02 eV on average (2% of the mean size, and at most 0.03 eV). Harder searches on other potentials found a form over 0.05 eV lower, in the bulk or at the boundary, in 1 of 20 random cases, and on the faces in 1 of 20. The wider cells were of NiAl, RuAl and TiN, the searches were in those, ZrN and TaN, and neither had a silicide or an antisite. In MoSi2 and WSi2 a defect's energy can converge slowly with the cell's size. So a weak binding's sign may differ at a lower coverage. ", "lab_check": "Too few measurements could be compared to pass or fail our segregation energies in conducting compounds. Against the only one, a loosely measured free energy in NiAl, r²SCAN bound the guest too strongly, by 438% of the measured size.", "clean_boundary": {"method": "r²SCAN", "crystal": "C11b", "disorientation_deg": 78.16, "energy_J_m2": 0.89, "excess_volume_A": 0.03, "work_of_separation_J_m2": 4.23, "roomiest_hole_radius_A": 1.75, "roomiest_hole_radius_in_the_bulk_A": 1.74, "repeat_in_coincidence_cells": 1, "found_by": "A search of 1,704 trials on interatomic potentials, ranked by the learned PET-MAD, varied the grains' slide, the boundary's number of atoms and its repeat, at the crystal's composition. r²SCAN relaxed the lowest candidates, and this is the lowest of those that ended soundly, or the simplest that ties with it."}, "in_the_perfect_crystal": [{"form": "in place of W", "r²SCAN": {"site_without_the_guest": {"neighbours": "10 Si at a mean 2.61 Å and 4 W at a mean 3.21 Å", "Voronoi_volume_A3": 13.4}, "guest_off_that_site_A": 0.42, "guest_to_neighbours_A": {"Si": [2.41, 2.41, 2.62, 2.62, 2.67, 2.67, 2.67, 2.68, 2.98, 2.98], "W": [2.92, 2.92, 3.56, 3.57]}, "guest_Voronoi_volume_A3": 13.8, "largest_move_of_the_host_A": 0.16, "guest_Bader_charge_e": 0.07}}], "at_the_boundary": [{"form": "in place of W, 2.0 Å from the plane", "such_places_per_nm2": 10.05, "r²SCAN": {"site_without_the_guest": {"neighbours": "10 Si at a mean 2.62 Å and 4 W at a mean 3.21 Å", "Voronoi_volume_A3": 13.5}, "guest_off_that_site_A": 0.34, "guest_to_neighbours_A": {"Si": [2.51, 2.51, 2.54, 2.54, 2.62, 2.67, 2.84, 2.84, 2.92, 2.92], "W": [2.84, 3.21, 3.21]}, "guest_Voronoi_volume_A3": 14.2, "largest_move_of_the_host_A": 0.12, "guest_Bader_charge_e": -0.04, "segregation_energy_eV": -1.36}}, {"form": "in place of W, on the plane", "such_places_per_nm2": 5.02, "r²SCAN": {"site_without_the_guest": {"neighbours": "10 Si at a mean 2.61 Å and 4 W at a mean 3.22 Å", "Voronoi_volume_A3": 13.3}, "guest_off_that_site_A": 0.6, "guest_to_neighbours_A": {"Si": [2.3, 2.32, 2.46, 2.46, 2.61, 2.61, 2.64, 2.7], "W": [2.76]}, "guest_Voronoi_volume_A3": 12.8, "largest_move_of_the_host_A": 0.89, "guest_Bader_charge_e": -0.29, "segregation_energy_eV": -0.43}}], "lowest_form": {"segregation_energy_eV": {"r²SCAN": -1.36, "PBEsol": -1.36, "RPBE": -1.38}, "agreement": "The methods agree on the sign. In r²SCAN, PBEsol and RPBE the boundary binds the guest. They span 0.02 eV, or 1% of the largest."}, "cohesion": {"method": "The cell is parted at the weakest cut that was found for the clean boundary (others may be as weak) by 13 Å of vacuum, with a dipole correction, and relaxed. The change in the work of separation is the guest's energy on the faces less that in its lowest form at the boundary (Rice and Wang's measure), so a positive one strengthens it and a negative one embrittles it. This is ideal brittle parting, with no plasticity, and it matters only as far as the guest gathers there. r²SCAN relaxed 3 of the potential's forms on the faces.", "lab_check": "Too few measurements could be compared to pass or fail our changes to cohesion in conducting compounds. r²SCAN had the right sign for 0 of 2 guests that mechanical tests find to strengthen NiAl's boundaries, or for 2 of 2 with the guest left where the cut finds it. No other compound was checked.", "with_the_guest_in_its_lowest_form_on_or_just_under_either_face": {"form": "1.1 Å beyond the outermost plane of a face that ends in Si and W, with one W site left empty on the other face", "r²SCAN": {"site_without_the_guest": {"neighbours": "7 Si at a mean 2.54 Å and 3 W at a mean 3.19 Å"}, "guest_to_neighbours_A": {"Si": [2.29, 2.3, 2.3], "W": [2.69, 3.11]}, "largest_move_of_the_host_A": 0.45, "guest_Bader_charge_e": -0.07, "change_in_work_function_eV": -0.01, "segregation_energy_eV": -4.94}, "change_in_work_of_separation_eV_per_guest": {"r²SCAN": -3.58, "PBEsol": -2.94, "RPBE": -3.08}, "at_this_coverage": {"r²SCAN": {"J_m2": -0.58, "percent_of_the_clean_work": -13.6}}, "agreement": "The methods agree on the sign. In r²SCAN, PBEsol and RPBE it lowers the work of separation of the boundary. They span 0.64 eV, or 18% of the largest."}, "with_the_guest_left_where_that_cut_finds_it": "the same form"}, "structure": {"about": "The lowest form at the boundary, relaxed in r²SCAN, in Å, from the guest outwards. The boundary is normal to z.", "cell": [[8.029, -6.199, 0.0], [8.029, 6.199, 0.0], [0.0, 0.0, 28.349]], "atoms": "Si 0.00 0.00 0.00; Si -1.70 0.23 -1.83; Si 1.70 0.23 -1.83; Si -1.69 1.88 0.21; Si 1.69 1.88 0.21; Si 0.00 -1.89 -1.81; Si 0.00 1.43 2.25; W 0.00 2.22 -1.77; Si -1.61 -2.32 0.30; Si 1.62 -2.32 0.30; Si -1.67 -0.73 2.29; Si 1.67 -0.73 2.29; W -3.19 -0.23 0.22; W 3.20 -0.23 0.22; W 0.00 -2.77 2.28; Si 0.00 0.62 -3.83; Si 0.00 3.91 0.24; Si -3.21 -1.89 -1.80; Si 3.21 -1.89 -1.80; Si -3.21 1.40 2.28; Si 3.22 1.40 2.28; W 0.00 -0.24 4.20; W -3.23 2.26 -1.80; W 3.23 2.26 -1.80; W -1.60 -1.44 -3.79; W 1.60 -1.44 -3.79; Si 0.00 -4.39 0.26; W -1.60 3.46 2.25; W 1.60 3.46 2.25; W -1.60 -3.94 -1.77; W 1.60 -3.94 -1.77; W -3.23 -2.75 2.28; W 3.23 -2.75 2.28; Si -1.61 1.81 4.30; Si 1.61 1.80 4.30; Si -1.61 2.69 -3.81; Si 1.62 2.69 -3.81; Si -1.62 4.31 -1.81; Si 1.62 4.31 -1.81; Si -3.23 0.61 -3.84; Si 3.23 0.61 -3.84; Si -1.62 -2.32 4.30; Si 1.62 -2.32 4.30; Si -4.83 0.20 -1.80; Si 4.83 0.20 -1.80; Si 0.00 -3.51 -3.80; Si -4.83 1.83 0.25; Si 4.84 1.83 0.25; Si -4.80 -2.30 0.24; Si 4.81 -2.30 0.24; Si -4.82 -0.71 2.29; Si 4.82 -0.71 2.29; W -3.21 -0.26 4.34; W 3.22 -0.26 4.34; Si -1.60 -4.82 2.28; Si 1.61 -4.81 2.28; Si 0.00 3.89 4.31; Si 0.00 -1.01 -5.83; Si 0.00 5.50 2.28; W 0.00 4.73 -3.80; Si -3.20 -3.50 -3.81; Si 3.20 -3.50 -3.81; W -1.60 1.04 -5.83; W 1.61 1.04 -5.83; Si 0.00 -4.41 4.30; Si 0.00 -6.01 -1.78; W -4.81 -1.45 -3.82; W 4.82 -1.45 -3.82; W -6.39 -0.25 0.21; W 6.40 -0.25 0.21; Si -1.61 0.17 6.32; Si 1.61 0.17 6.32; Si 0.00 -1.91 6.33; Si 0.00 3.10 -5.85; W 0.00 2.22 6.32; Si -4.81 1.79 4.31; Si 4.82 1.79 4.31; Si -3.21 -1.02 -5.83; Si 3.21 -1.02 -5.83; Si -1.60 -3.10 -5.85; Si 1.61 -3.10 -5.85; Si -4.82 -2.31 4.31; Si 4.83 -2.31 4.31; Si -3.21 3.10 -5.85; Si 3.22 3.10 -5.85; Si -3.21 -1.91 6.34; Si 3.22 -1.91 6.34; W -3.21 2.23 6.32; W 3.21 2.23 6.32; Si -6.42 0.61 -3.82; Si 6.43 0.61 -3.82; W -1.60 -3.96 6.32; W 1.61 -3.96 6.32; W -4.82 1.04 -5.83; W 4.82 1.04 -5.83; W -6.42 -0.26 4.33; W 6.43 -0.26 4.33; W 0.00 -5.16 -5.82; Si -1.60 4.29 6.34; Si 1.61 4.29 6.34; Si -4.82 0.17 6.33; Si 4.82 0.17 6.33; Si 0.00 1.47 -7.85; Si -1.60 -0.61 -7.86; Si 1.61 -0.61 -7.86; W 0.00 -2.67 -7.85; Si 0.00 0.59 8.36; Si -3.21 1.47 -7.85; Si 3.21 1.47 -7.85; W -1.60 -1.47 8.34; W 1.60 -1.47 8.34; Si -6.42 -1.02 -5.83; Si 6.42 -1.02 -5.83; Si 0.00 -6.03 6.33; W -1.60 3.53 -7.85; W 1.61 3.53 -7.85; W -3.21 -2.67 -7.85; W 3.21 -2.67 -7.85; Si -1.60 2.67 8.34; Si 1.61 2.67 8.34; Si -3.21 0.58 8.36; Si 3.21 0.58 8.36; Si 0.00 -3.53 8.34; Si -4.82 -0.61 -7.86; Si 4.82 -0.61 -7.86; Si -1.60 -4.73 -7.85; Si 1.61 -4.73 -7.85; W 0.00 4.73 8.35; Si -3.21 -3.53 8.34; Si 3.21 -3.53 8.34; Si 0.00 5.59 -7.86; W -4.82 -1.47 8.35; W 4.82 -1.47 8.35; W 0.00 -0.19 -9.86; Si -1.60 1.88 -9.88; Si 1.61 1.88 -9.88; Si -1.60 -2.24 -9.88; Si 1.61 -2.24 -9.88; W -3.21 -0.19 -9.86; W 3.21 -0.19 -9.86; Si 0.00 -1.04 10.36; W -1.60 1.02 10.37; W 1.61 1.02 10.37; Si -6.42 0.59 8.36; Si 6.43 0.59 8.36; Si 0.00 3.96 -9.88; Si 0.00 -4.32 -9.88; Si 0.00 3.08 10.38; Si -3.21 -1.04 10.36; Si 3.21 -1.04 10.36; Si -1.60 -3.11 10.38; Si 1.61 -3.11 10.38; Si -4.82 1.88 -9.88; Si 4.82 1.88 -9.88; Si -4.82 -2.24 -9.88; Si 4.82 -2.24 -9.88; Si -3.21 3.08 10.38; Si 3.21 3.08 10.38; W -4.82 1.02 10.37; W 4.82 1.02 10.37; W 0.00 -5.18 10.37; W -6.42 -0.19 -9.86; W 6.43 -0.19 -9.86; Si -1.60 0.28 -11.91; Si 1.61 0.28 -11.91; Si 0.00 -1.86 -11.91; W 0.00 2.30 -11.91; Si -6.42 -1.04 10.36; Si 6.42 -1.04 10.36; Si 0.00 1.46 12.38; Si -3.21 -1.86 -11.91; Si 3.21 -1.86 -11.91; Si -1.60 -0.62 12.40; Si 1.61 -0.62 12.40; W -3.21 2.30 -11.91; W 3.21 2.30 -11.91; W -1.60 -3.90 -11.91; W 1.61 -3.90 -11.91; W 0.00 -2.68 12.39; Si -1.60 4.34 -11.91; Si 1.61 4.34 -11.91; Si -4.82 0.28 -11.91; Si 4.82 0.28 -11.91; Si -3.21 1.46 12.38; Si 3.21 1.46 12.38; W -1.60 3.52 12.39; W 1.61 3.52 12.39; W -3.21 -2.68 12.39; W 3.21 -2.68 12.39; Si 0.00 -5.92 -11.91; Si -4.82 -0.62 12.40; Si 4.82 -0.62 12.40; Si -1.60 -4.74 12.38; Si 1.61 -4.74 12.38; Si 0.00 5.58 12.40; W 0.00 -0.19 -13.95; Si -1.60 1.87 -13.94; Si 1.61 1.87 -13.94; Si -1.60 -2.25 -13.93; Si 1.61 -2.25 -13.93; W -3.21 -0.19 -13.95; W 3.21 -0.19 -13.95; Si 0.00 3.95 -13.93; Si 0.00 -4.33 -13.94; Si -4.82 1.87 -13.94; Si 4.82 1.87 -13.94; Si -4.82 -2.25 -13.93; Si 4.82 -2.25 -13.93; W -6.42 -0.19 -13.95; W 6.42 -0.19 -13.95"}, "run_times": ["relaxations with the learned potential PET-MAD, which propose the guest's sites, 3 runs (81 to 210 atoms): 67 to 288 s each on 16 vCPUs (AMD EPYC, Intel Xeon).", "r²SCAN relaxation, 15 runs (81 to 210 atoms): 47 to 721 s each on 8 vCPUs (AMD EPYC, Intel Xeon).", "r²SCAN single point, with a search for lower electronic states, in the DFT code, 4 runs (81 atoms): 194 to 318 s each on 8 vCPUs (AMD EPYC).", "PBEsol stresses of the perfect crystal, for its lattice, in the DFT code (3 atoms): 22 s on 16 vCPUs (AMD EPYC).", "PBEsol single point, with a search for lower electronic states, in the DFT code, 4 runs (81 atoms): 87 to 134 s each on 8 vCPUs (AMD EPYC).", "RPBE stresses of the perfect crystal, for its lattice, in the DFT code (3 atoms): 25 s on 16 vCPUs (AMD EPYC).", "RPBE single point, with a search for lower electronic states, in the DFT code, 4 runs (81 atoms): 73 to 165 s each on 8 vCPUs (AMD EPYC).", "r²SCAN single point, with a search for lower electronic states, in the DFT code, 3 runs (210 atoms): 697 to 1,389 s each on 16 vCPUs (AMD EPYC, Intel Xeon).", "PBEsol single point, with a search for lower electronic states, in the DFT code, 4 runs (210 atoms): 19 to 31 s each on one H200.", "RPBE single point, with a search for lower electronic states, in the DFT code, 4 runs (210 atoms): 19 to 38 s each on one H200.", "r²SCAN single point, with a search for lower electronic states, in the DFT code, 2 runs (210 atoms): 44 to 50 s each on one H200.", "r²SCAN relaxation (432 atoms): 18 s on one H100.", "r²SCAN single point, with a search for lower electronic states, in the DFT code, 2 runs (432 atoms): 51 to 82 s each on one H100.", "PBEsol single point, with a search for lower electronic states, in the DFT code, 2 runs (432 atoms): 27 to 29 s each on one H100.", "RPBE single point, with a search for lower electronic states, in the DFT code, 2 runs (432 atoms): 22 to 31 s each on one H100."]}